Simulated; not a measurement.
{"formula": "NpOI", "space_group": "P4/nmm", "property": "a calculation that gave no result", "of": {"calculation": "the phonons' Boltzmann equation", "settings": {"functional": "r2SCAN", "temperature": 300, "grain": 100}}, "method": {"name": "the phonons' Boltzmann equation, for the crystal as relaxed in r²SCAN+rVV10", "program": "dft"}, "notes": ["The remaining notes are on the crystal's structure and ground state.", "A partly filled 5f shell has several states in r²SCAN, and a calculation can end in one that is up to 0.1 eV per atom above the lowest, with another gap and another ranking of the magnetic orders.", "The ground state's moments on neptunium are the spins alone, without the orbital moments that spin–orbit coupling brings. The real moments on neptunium, and their order, may be quite different, or they may vanish.", "r²SCAN puts the filled 5f levels of neptunium too high and the empty ones too low, so the real gap may be much wider than r²SCAN's, as it was by 1.5 to 2 eV in our tests of three dioxides.", "With spin–orbit coupling a gap in r²SCAN+rVV10 is usually too narrow, so it needn't be nearer the real one than the gap without.", "r²SCAN+rVV10 can choose the wrong magnetic order, or give one to a crystal that really has none."], "caution": "The crystal's structure or ground state is in some doubt; see the notes after the results.", "structure": {"origin_choice": 2, "cell": {"a": 4.08, "c": 8.918}, "sites": [["Np", "2c", 0.25, 0.25, 0.127], ["O", "2a", 0.75, 0.25, 0], ["I", "2c", 0.25, 0.25, 0.6717]], "relaxed_in": "r²SCAN+rVV10", "starting_structure": "a measured one from the Crystallography Open Database"}, "ground_state": {"method": "r²SCAN+rVV10", "program": "dft", "energy_above_hull_meV_per_atom": 0, "magnetic_order": "antiferromagnetic", "kind_of_order_is_decided_in_this_method": false}, "notes_on_the_results": {"notes": ["The conductivity isn't settled, since in 1 of the first 2 pairs of displaced supercells the electrons settled with other magnetic moments than the crystal's at rest.", "The remaining notes are on the crystal's structure and ground state.", "The magnetic order is undecided, since the states that were compared may fill their orbitals differently.", "In rougher runs, whose k-points may differ, another magnetic order lies only 1.7 meV per Np above the one that is given, and has a gap in r²SCAN+rVV10 that is about 0.3 eV narrower. Relaxing the crystal in its magnetic order failed or led to another order, so its structure is not its own minimum.", "An earlier run with moments ended about 11 meV per atom below the ground state that is given, in a state of the electrons that the final runs didn't find again. So the crystal's energy is probably too high by about that, and the differences between its magnetic orders are in doubt."]}, "run_times": {"this_calculation": ["Drawing of randomly displaced supercells: 1 s on 4 vCPUs (AMD EPYC).", "r²SCAN+rVV10 single point, with its SCF unconverged, 2 runs (60 atoms, 4 k-points, spin-polarised): 13 to 15 min each on 16 vCPUs (AMD EPYC).", "r²SCAN+rVV10 single point, unfinished (60 atoms, 4 k-points, spin-polarised): 5.0 h on 16 vCPUs (AMD EPYC).", "r²SCAN+rVV10 single point (60 atoms, 4 k-points, spin-polarised): 90 min on 32 vCPUs (AMD EPYC).", "r²SCAN+rVV10 single point, 2 runs (36 atoms, 2×2×2 k-mesh, spin-polarised): 24 to 43 min each on 16 vCPUs (AMD EPYC).", "Together these used 153 vCPU-hours."]}}